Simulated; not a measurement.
{"formula": "Ca5YZn6", "space_group": "Cmmm", "property": "electron–phonon coupling and superconductivity", "method": {"name": "Harmonic phonons and their coupling to the electrons by linear response in r²SCAN, without spin–orbit coupling, and then the isotropic Eliashberg equations, with an assumed μ* of 0.13, the conventional value (arXiv:cond-mat/9604124), which we take at the phonons' root mean square energy", "program": "dft", "known_error": "In our tests on 39 superconductors it gave 0.3 to 5.5 times the measured transition temperature, and typically 1.3 times, on 20 its λ was typically 1.5 times the value inferred from experiment, and a few metals that hardly superconduct, or don't, got transitions of up to 12 K."}, "notes": ["The mesh of phonons stands for a supercell 13 Å wide. The electrons' smearing of 0.4 eV, with which the phonons were calculated, can hide a weak charge-density wave. For the sums over the Fermi surface, the phonons and their coupling were interpolated onto a much denser mesh.", "With an eighth of the points on the mesh for the Fermi surface, λ comes out within 1%, and the transition within 0.1 K. The full mesh's density of states is within 3% of the converged one. The phonons' own mesh wasn't refined. At q = (0, 0, 0.5), q = (0, 1, 0), q = (0.5, 0.5, 0) and q = (0.5, 0.5, 0.5) in the reciprocal axes of the cell that is given, where a distortion would double the primitive cell, the phonons are merely interpolated, so an instability there could be missed.", "Our own script gets the gap at 0 K, which is Δ and not 2Δ, from the isotropic transition by Mitrović's fit, the coherence length from that gap, and the penetration depth from λ and the plasma energy, as means over directions for a crystal without defects."], "caution": "Some of these results are doubtful; see the notes after them.", "structure": {"cell": {"a": 5.132, "b": 15.415, "c": 7.273}, "sites": [["Ca", "2a", 0, 0, 0], ["Ca", "4i", 0, 0.3331, 0], ["Ca", "4j", 0, 0.3314, 0.5], ["Y", "2d", 0, 0, 0.5], ["Zn", "4l", 0, 0.5, 0.2679], ["Zn", "8n", 0, 0.1622, 0.2564]], "relaxed_in": "r²SCAN", "starting_structure": "a calculated one from the Alexandria database"}, "values": {"electron_phonon_coupling_lambda": 0.45, "lambda_by_the_element_that_moves": {"Ca": 0.13, "Y": 0.04, "Zn": 0.28}, "three_lowest_branches_share_of_lambda_percent": 20, "most_strongly_coupled_share_of_the_zone_that_gives_half_of_lambda_percent": 46, "superconducting_temperature_K": 0.44, "superconducting_temperature_at_other_mu_star_K": {"0.10": 0.86, "0.16": 0.19}, "superconducting_temperature_anisotropic_K": 0.49, "superconducting_temperature_by_mcmillans_formula_K": 0.51, "superconducting_temperature_by_allen_and_dynes_formula_K": 0.52, "superconducting_gap_meV": 0.067, "london_penetration_depth_nm": 50, "coherence_length_nm": 1300, "sommerfeld_coefficient_with_phonon_enhancement_mJ_per_K2_per_mol_of_formula_units": 25, "states_of_both_spins_at_fermi_level_per_eV_per_atom": 0.6, "plasma_energy_eV": 4.8, "root_mean_square_fermi_speed_1e6_m_per_s": 0.59, "coupling_weighted_logarithmic_mean_phonon_energy_meV": 11, "coupling_weighted_root_mean_square_phonon_energy_meV": 14, "lambda_times_mean_square_phonon_energy_meV2": 82, "phonon_energy_below_which_half_of_lambda_lies_meV": 10, "highest_phonon_energy_meV": 24}, "ground_state": {"method": "r²SCAN", "program": "dft", "energy_above_hull_meV_per_atom": 22, "magnetic_order": "none"}, "notes_on_the_results": {"notes": ["The anisotropic transition temperature is from equations that let the gap vary over the Fermi surface, and follow the density of states away from the Fermi level. At a quarter of that temperature, the middle 90% of the states at the Fermi level have gaps of 0.059 to 0.092 meV, a spread of 45% of their mean. With a transition under 1 K, that spread is unsure, and isn't among the values."]}, "run_times": {"this_property": ["r²SCAN single point (12 atoms, 48 k-points): 17 s on 4 vCPUs (Intel Xeon).", "r²SCAN single point (12 atoms, 320 k-points): 11 s on 16 vCPUs (Intel Xeon).", "r²SCAN relaxation (12 atoms, 144 k-points, 2 steps): 7 s on 16 vCPUs (Intel Xeon).", "r²SCAN DFPT electron–phonon coupling with its ground state, Boltzmann resistivity and Eliashberg equations (12 atoms, 162 k-points, 6-point q-mesh, 3,072-point fine k- and q-mesh): 79 min on 60 vCPUs (Intel Xeon).", "Together these used 79 vCPU-hours."]}}